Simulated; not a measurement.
{"formula": "CaFeGe2O6", "space_group": "C2/c", "property": "infrared spectrum", "method": {"name": "r²SCAN+U (U = 2.5 eV on Fe), from the harmonic vibrations at Γ and the Born charges, with those charges from Berry phases, and with the electronic permittivity in HSE06", "program": "dft", "known_error": "In our tests of r²SCAN on 200 measured infrared and Raman lines of 41 crystals, half of the frequencies were within 1.6% and nine in ten within 7%, soft ones worst, but no intensity was compared with a measurement; none of those tests was on a magnet."}, "notes": ["In our tests HSE06's electronic permittivity was 5% below the measured one in MnO, and 7 to 25% below PBEsol+U's in four oxides.", "By symmetry, the optical modes are 14Ag + 16Bg, seen in Raman spectra alone; and 13Au + 14Bu, seen in infrared spectra alone.", "Only a few kinds of bond are examined in naming a mode's motion, so it may also stretch others.", "The lines are at their harmonic, transverse frequencies. Stability away from Γ wasn't calculated. Intensities are areas, averaged over directions and for a mole of the formula as it's written. A relative one has the largest as 100, and is null where symmetry forbids the line. Brackets give the direction of the field that is absorbed. Only the main shares of the kinetic energy are given.", "The remaining notes are on the crystal's structure and ground state.", "In our tests on oxides, the gap in r²SCAN with a U missed measured ones by 0.5 eV on average, and was about as often too wide as too narrow.", "r²SCAN+U can choose the wrong magnetic order, or give one to a crystal that really has none."], "structure": {"cell": {"a": 10.187, "b": 9.056, "c": 5.434, "beta": 103.83}, "sites": [["Ca", "4e", 0, 0.1948, 0.25], ["Fe", "4e", 0, 0.588, 0.25], ["Ge", "8f", 0.2139, 0.0985, 0.7714], ["O", "8f", 0.1117, 0.4053, 0.142], ["O", "8f", 0.1323, 0.258, 0.652], ["O", "8f", 0.1427, 0.0332, 0.0233]], "relaxed_in": "r²SCAN+U (U = 2.5 eV on Fe)", "starting_structure": "a calculated one from the Materials Project"}, "values": {"infrared_active_lines": 27, "strongest_line_cm-1": 340, "its_intensity_km_per_mol": 1046, "total_intensity_km_per_mol": 5890, "highest_polar_longitudinal_frequency_cm-1": 874, "lines": [{"frequency_cm-1": 84, "symmetry": "Ag", "relative_intensity": null, "raman_active": true, "kinetic_energy": "Ge 57%, O 38%"}, {"frequency_cm-1": 91, "symmetry": "Bg", "relative_intensity": null, "raman_active": true, "kinetic_energy": "Ge 60%, O 21%"}, {"frequency_cm-1": 95, "symmetry": "Bu (⊥ b)", "relative_intensity": 10, "raman_active": false, "kinetic_energy": "O 67%"}, {"frequency_cm-1": 140, "symmetry": "Bg", "relative_intensity": null, "raman_active": true, "kinetic_energy": "O 51%, Ca 21%, Ge 15%"}, {"frequency_cm-1": 140, "symmetry": "Ag", "relative_intensity": null, "raman_active": true, "kinetic_energy": "Ge 48%, Ca 31%, O 21%"}, {"frequency_cm-1": 146, "symmetry": "Bu (⊥ b)", "relative_intensity": 1, "raman_active": false, "kinetic_energy": "Ca 33%, Fe 26%, Ge 21%"}, {"frequency_cm-1": 147, "symmetry": "Ag", "relative_intensity": null, "raman_active": true, "kinetic_energy": "Fe 43%, Ge 34%, O 20%"}, {"frequency_cm-1": 151, "symmetry": "Bu (⊥ b)", "relative_intensity": 9, "raman_active": false, "kinetic_energy": "O 36%, Fe 33%, Ca 16%"}, {"frequency_cm-1": 153, "symmetry": "Au (∥ b)", "relative_intensity": 2, "raman_active": false, "kinetic_energy": "O 36%, Ge 32%, Fe 31%"}, {"frequency_cm-1": 156, "symmetry": "Bg", "relative_intensity": null, "raman_active": true, "kinetic_energy": "Ca 39%, Fe 35%, Ge 15%"}, {"frequency_cm-1": 161, "symmetry": "Bg", "relative_intensity": null, "raman_active": true, "kinetic_energy": "Ca 57%, O 20%, Fe 15%"}, {"frequency_cm-1": 184, "symmetry": "Au (∥ b)", "relative_intensity": 11, "raman_active": false, "kinetic_energy": "Ca 61%, Ge 24%"}, {"frequency_cm-1": 195, "symmetry": "Bu (⊥ b)", "relative_intensity": 5, "raman_active": false, "kinetic_energy": "O 57%, Fe 19%, Ge 18%"}, {"frequency_cm-1": 197, "symmetry": "Bg", "relative_intensity": null, "raman_active": true, "kinetic_energy": "Fe 57%, Ge 25%, O 17%"}, {"frequency_cm-1": 197, "symmetry": "Ag", "relative_intensity": null, "raman_active": true, "kinetic_energy": "O 72%, Ge 16%"}, {"frequency_cm-1": 225, "symmetry": "Bu (⊥ b)", "relative_intensity": 6, "raman_active": false, "kinetic_energy": "Ca 39%, O 24%, Fe 20%"}, {"frequency_cm-1": 231, "symmetry": "Ag", "relative_intensity": null, "raman_active": true, "kinetic_energy": "Ca 34%, Fe 26%, O 25%"}, {"frequency_cm-1": 234, "symmetry": "Au (∥ b)", "relative_intensity": 0, "raman_active": false, "kinetic_energy": "O 50%, Ge 38%"}, {"frequency_cm-1": 236, "symmetry": "Bg", "relative_intensity": null, "raman_active": true, "kinetic_energy": "O 56%, Ge 26%"}, {"frequency_cm-1": 249, "symmetry": "Bu (⊥ b)", "relative_intensity": 12, "raman_active": false, "kinetic_energy": "Ca 45%, O 29%, Ge 22%"}, {"frequency_cm-1": 252, "symmetry": "Bg", "relative_intensity": null, "raman_active": true, "kinetic_energy": "O 48%, Fe 39%"}, {"frequency_cm-1": 256, "symmetry": "Au (∥ b)", "relative_intensity": 0, "raman_active": false, "kinetic_energy": "O 49%, Ge 24%, Fe 22%"}, {"frequency_cm-1": 270, "symmetry": "Ag", "relative_intensity": null, "raman_active": true, "kinetic_energy": "Ge 45%, O 31%, Fe 19%"}, {"frequency_cm-1": 272, "symmetry": "Bu (⊥ b)", "relative_intensity": 18, "raman_active": false, "kinetic_energy": "O 76%, Fe 20%"}, {"frequency_cm-1": 280, "symmetry": "Bg", "relative_intensity": null, "raman_active": true, "kinetic_energy": "O 60%, Ca 20%, Ge 18%"}, {"frequency_cm-1": 285, "symmetry": "Au (∥ b)", "relative_intensity": 6, "raman_active": false, "kinetic_energy": "Ge 37%, O 37%"}, {"frequency_cm-1": 290, "symmetry": "Ag", "relative_intensity": null, "raman_active": true, "kinetic_energy": "O 83%"}, {"frequency_cm-1": 290, "symmetry": "Bg", "relative_intensity": null, "raman_active": true, "kinetic_energy": "Ca 31%, O 30%, Ge 28%"}, {"frequency_cm-1": 305, "symmetry": "Au (∥ b)", "relative_intensity": 6, "raman_active": false, "kinetic_energy": "O 89%"}, {"frequency_cm-1": 312, "symmetry": "Bu (⊥ b)", "relative_intensity": 13, "raman_active": false, "kinetic_energy": "O 41%, Ge 22%, Ca 20%"}, {"frequency_cm-1": 328, "symmetry": "Ag", "relative_intensity": null, "raman_active": true, "kinetic_energy": "O 94%"}, {"frequency_cm-1": 340, "symmetry": "Bu (⊥ b)", "relative_intensity": 100, "raman_active": false, "kinetic_energy": "O 72%"}, {"frequency_cm-1": 347, "symmetry": "Bg", "relative_intensity": null, "raman_active": true, "kinetic_energy": "O 85%"}, {"frequency_cm-1": 362, "symmetry": "Au (∥ b)", "relative_intensity": 60, "raman_active": false, "kinetic_energy": "O 82%"}, {"frequency_cm-1": 372, "symmetry": "Bu (⊥ b)", "relative_intensity": 4, "raman_active": false, "kinetic_energy": "O 86%"}, {"frequency_cm-1": 385, "symmetry": "Ag", "relative_intensity": null, "raman_active": true, "kinetic_energy": "O 86%"}, {"frequency_cm-1": 395, "symmetry": "Au (∥ b)", "relative_intensity": 13, "raman_active": false, "kinetic_energy": "O 69%, Ge 26%"}, {"frequency_cm-1": 411, "symmetry": "Bg", "relative_intensity": null, "raman_active": true, "kinetic_energy": "O 77%"}, {"frequency_cm-1": 422, "symmetry": "Au (∥ b)", "relative_intensity": 0, "raman_active": false, "kinetic_energy": "O 97%"}, {"frequency_cm-1": 422, "symmetry": "Ag", "relative_intensity": null, "raman_active": true, "kinetic_energy": "O 86%"}, {"frequency_cm-1": 435, "symmetry": "Bg", "relative_intensity": null, "raman_active": true, "kinetic_energy": "O 86%"}, {"frequency_cm-1": 492, "symmetry": "Au (∥ b)", "relative_intensity": 5, "raman_active": false, "kinetic_energy": "O 80%, Ge 19%"}, {"frequency_cm-1": 493, "symmetry": "Bu (⊥ b)", "relative_intensity": 27, "raman_active": false, "kinetic_energy": "O 74%, Ge 25%"}, {"frequency_cm-1": 512, "symmetry": "Bg", "relative_intensity": null, "raman_active": true, "kinetic_energy": "O 72%, Ge 27%"}, {"frequency_cm-1": 538, "symmetry": "Ag", "relative_intensity": null, "raman_active": true, "kinetic_energy": "O 80%, Ge 17%"}, {"frequency_cm-1": 706, "symmetry": "Bu (⊥ b)", "relative_intensity": 73, "raman_active": false, "kinetic_energy": "O 92%", "motion": "stretches Ge–O"}, {"frequency_cm-1": 707, "symmetry": "Ag", "relative_intensity": null, "raman_active": true, "kinetic_energy": "O 92%", "motion": "stretches Ge–O"}, {"frequency_cm-1": 729, "symmetry": "Bg", "relative_intensity": null, "raman_active": true, "kinetic_energy": "O 88%", "motion": "stretches Ge–O"}, {"frequency_cm-1": 749, "symmetry": "Au (∥ b)", "relative_intensity": 33, "raman_active": false, "kinetic_energy": "O 89%", "motion": "stretches Ge–O"}, {"frequency_cm-1": 761, "symmetry": "Bu (⊥ b)", "relative_intensity": 78, "raman_active": false, "kinetic_energy": "O 84%, Ge 16%", "motion": "stretches Ge–O"}, {"frequency_cm-1": 791, "symmetry": "Bg", "relative_intensity": null, "raman_active": true, "kinetic_energy": "O 83%, Ge 17%", "motion": "stretches Ge–O"}, {"frequency_cm-1": 797, "symmetry": "Ag", "relative_intensity": null, "raman_active": true, "kinetic_energy": "O 80%, Ge 20%", "motion": "stretches Ge–O"}, {"frequency_cm-1": 808, "symmetry": "Au (∥ b)", "relative_intensity": 36, "raman_active": false, "kinetic_energy": "O 90%", "motion": "stretches Ge–O"}, {"frequency_cm-1": 809, "symmetry": "Bu (⊥ b)", "relative_intensity": 26, "raman_active": false, "kinetic_energy": "O 85%", "motion": "stretches Ge–O"}, {"frequency_cm-1": 825, "symmetry": "Ag", "relative_intensity": null, "raman_active": true, "kinetic_energy": "O 91%", "motion": "stretches Ge–O"}, {"frequency_cm-1": 832, "symmetry": "Bg", "relative_intensity": null, "raman_active": true, "kinetic_energy": "O 95%", "motion": "stretches Ge–O"}, {"frequency_cm-1": 837, "symmetry": "Au (∥ b)", "relative_intensity": 7, "raman_active": false, "kinetic_energy": "O 90%", "motion": "stretches Ge–O"}]}, "ground_state": {"method": "r²SCAN+U", "program": "dft", "energy_above_hull_meV_per_atom": 6, "magnetic_order": "antiferromagnetic"}, "notes_on_the_results": {"notes": ["The Born charges, as means over directions and each element's atoms, are 2.47 for Ca, 2.38 for Fe, 3.29 for Ge and −1.90 for O. A line's dipole needn't follow from the mean Born charges, since their principal values run from −2.95 to −1.39 for O."]}, "run_times": {"this_property": ["r²SCAN+U finite-difference Γ-point phonons with their ground state (40 atoms, 54 k-points, spin-polarised): 3.6 h on 16 vCPUs (AMD EPYC).", "r²SCAN+U single point with Berry-phase polarisation, 31 runs (40 atoms, 112 k-points, spin-polarised): 6.8 to 26 min each on 16 vCPUs (AMD EPYC), summing to 6.9 h.", "HSE06 single point (40 atoms, 20 k-points, spin-polarised): 28 min on 16 vCPUs (AMD EPYC).", "HSE06 DFPT permittivity and Born charges with their ground state (40 atoms, 20 k-points, spin-polarised): 2.2 h on 32 vCPUs (AMD EPYC).", "Together these used 244 vCPU-hours."]}}